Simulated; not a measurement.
{"formula": "Ti4TaN4", "space_group": "I4/m", "property": "plasma frequency and Fermi velocity", "method": {"name": "r²SCAN", "program": "The DFT code and BoltzTraP2 26.3.1", "known_error": "In our tests on 28 metals, its plasma frequencies missed the measured ones by 13% in the median and were mostly too high, most of all in the magnets Fe and FeSn, at 1.7 and 2.6 times the measured."}, "notes": ["BoltzTraP2 interpolated the bands from 791 irreducible k-points. The sums over the Fermi surface are at 300 K, without spin–orbit coupling. The plasma frequency is Drude's, unscreened. All electrons are taken to have one mean free path λ, which isn't calculated. Correlations that make electrons heavier are left out."], "values": {"plasma_frequency_eV": 3.4, "rms_fermi_velocity_1e5_m_per_s": 3.44, "resistivity_times_mean_free_path_1e-16_ohm_m2": 16.6, "lowest_plasma_frequency_eV": 2.82, "highest_plasma_frequency_eV": 3.65, "resistivity_times_mean_free_path_along_best_axis_1e-16_ohm_m2": 14.5, "resistivity_times_mean_free_path_along_worst_axis_1e-16_ohm_m2": 23.4}, "structure": {"cell": {"a": 6.682, "c": 4.283}, "sites": [["Ti", "8h", 0.194, 0.3994, 0], ["Ta", "2a", 0, 0, 0], ["N", "8h", 0.1011, 0.6972, 0]], "relaxed_in": "r²SCAN", "starting_structure": "a calculated one from the Alexandria database"}, "ground_state": {"method": "r²SCAN", "program": "dft", "energy_above_hull_meV_per_atom": 40, "magnetic_order": "none"}, "notes_on_the_results": {"notes": ["The plasma frequency is 3.65 eV in the ab plane and 2.82 along c, with a root mean square of 3.40.", "The resistivity times λ is 14.5 × 10⁻¹⁶ Ω m² in the ab plane and 23.4 along c, with a harmonic mean of 16.6."]}, "run_times": {"this_property": ["r²SCAN single point with band energies (9 atoms, 500 k-points, bands at 112 k-points): 15 s on 4 vCPUs (AMD EPYC).", "r²SCAN single point with band energies, 4 runs (9 atoms, 500 k-points): from 7 s (bands at 320 k-points) to 10 s (bands at 791 k-points) on 16 vCPUs (AMD EPYC), summing to 34 s.", "BoltzTraP2, band interpolation and Boltzmann transport, 3 runs (9 atoms, 5 bands): from 4 s (112 irreducible k-points) to 6 s (791 irreducible k-points) on 4 vCPUs (Intel Xeon), summing to 15 s.", "Together these used 11 vCPU-minutes."]}}